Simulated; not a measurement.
{"series": "H₂O splitting across the bonds of amorphous LaAlO₃", "what_changes": "the bond", "about": "These values are gathered from the members' own records, and the series may have further members that aren't given here. A pair of members is compared in the methods that have both. The methods disagree on it if two put it in opposite orders, each by more than any stated margin, and it's otherwise too close to tell if one is within that margin. Signs are counted likewise. A percentage is null where the mean size is within the margin. Agreement between methods doesn't show that they're right.", "quantities": [{"quantity": "the lowest top over the free gas, in eV", "methods_and_checks": ["Plane-wave PAW DFT in VASP 6.6.1, at Γ, in periodic amorphous cells with no surface, which a learned potential quenched or annealed and DFT relaxed. The learned potential PET-MAD searched the bonds, and r²SCAN+rVV10 repeated a few. The other methods are single points at its structures. A molecule H–Y splits across a bond M–X, to give M–Y and X–H. It reacts, with no second one to help it, and energies have no zero-point term. A top is a path's highest saddle, and its barrier counts from the lowest minimum found before it, inside the film. A lowest value is among the few bonds that DFT repeated, and a typical one is a mean over about three near the potential's median. Energies over the free gas include the strain of making room in a cell of fixed volume, which a surface would spare, and which can outweigh the bonds' own energies in a dense film or for a large molecule. At a metal, Y usually ends among several cations, of which M is only one and needn't be the nearest, so a film's different bonds can give much the same products. In a silicate X may have no second Si, so that the reaction there cuts no bridge between two Si. These reactions missed our thin check against measurements: the lowest energies of reaction were about 1.1 eV (530%) too low, the measured ones lay between our lowest and typical ones, and one of three orders was wrong. In small molecules all four functionals put such tops about 0.2 eV (15%) under CCSD(T)'s, so their agreement doesn't bound the error. A typical value is also unsure by about 0.2 eV (11 to 27%), from the choice of bonds. In films with a metal, a harder search moved values by up to 0.4 eV (about half their size), and a large molecule's typical ones by far more."], "members": [{"member": "Al–O", "note": "By the potential, the molecule splits at another bond first at 4 of 24 random bonds, so it may have easier ways to react. M and X stay bonded. It isn't known whether the film goes back to what it was once the gas is taken away.", "r²SCAN+rVV10": -0.33, "r²SCAN": -0.11, "rev-vdW-DF2": -0.08, "PBE0-D3(BJ)": -0.39}, {"member": "La–O", "note": "Of the 5 bonds studied, the molecule falls apart from a start with the bond already open at 1 and falls apart with no barrier once it's put there at 1. The lowest start from which it falls apart lies about 0.8 eV under the free gas, in r²SCAN+rVV10. By the potential, the molecule splits at another bond first at 5 of 24 random bonds, so it may have easier ways to react. M and X stay bonded.", "r²SCAN+rVV10": -0.88, "r²SCAN": -0.64, "rev-vdW-DF2": -0.69, "PBE0-D3(BJ)": -0.88}], "agreement": {"margin": 0.1, "all methods": {"on_each_member's_sign": {"agree": 1, "disagree": 0, "too_close_to_tell": 1}, "on_each_pair's_order": {"agree": 1, "disagree": 0}}, "r²SCAN against r²SCAN+rVV10": {"on_each_member's_sign": {"agree": 2, "disagree": 0}, "on_each_pair's_order": {"agree": 1, "disagree": 0}, "mean_difference": 0.23, "mean_absolute_difference_as_percent_of_the_mean_size": 38.0, "mean_absolute_difference_in_changes_between_members_as_percent_of_their_mean_size": 3.6}, "rev-vdW-DF2 against r²SCAN+rVV10": {"on_each_member's_sign": {"agree": 1, "disagree": 0, "too_close_to_tell": 1}, "on_each_pair's_order": {"agree": 1, "disagree": 0}, "mean_difference": 0.22, "mean_absolute_difference_as_percent_of_the_mean_size": 36.4, "mean_absolute_difference_in_changes_between_members_as_percent_of_their_mean_size": 10.9}, "PBE0-D3(BJ) against r²SCAN+rVV10": {"on_each_member's_sign": {"agree": 2, "disagree": 0}, "on_each_pair's_order": {"agree": 1, "disagree": 0}, "mean_difference": -0.03, "mean_absolute_difference_as_percent_of_the_mean_size": 5.0, "mean_absolute_difference_in_changes_between_members_as_percent_of_their_mean_size": 10.9}}}, {"quantity": "the barrier at the bond with the lowest top, in eV", "methods_and_checks": ["Plane-wave PAW DFT in VASP 6.6.1, at Γ, in periodic amorphous cells with no surface, which a learned potential quenched or annealed and DFT relaxed. The learned potential PET-MAD searched the bonds, and r²SCAN+rVV10 repeated a few. The other methods are single points at its structures. A molecule H–Y splits across a bond M–X, to give M–Y and X–H. It reacts, with no second one to help it, and energies have no zero-point term. A top is a path's highest saddle, and its barrier counts from the lowest minimum found before it, inside the film. A lowest value is among the few bonds that DFT repeated, and a typical one is a mean over about three near the potential's median. Energies over the free gas include the strain of making room in a cell of fixed volume, which a surface would spare, and which can outweigh the bonds' own energies in a dense film or for a large molecule. At a metal, Y usually ends among several cations, of which M is only one and needn't be the nearest, so a film's different bonds can give much the same products. In a silicate X may have no second Si, so that the reaction there cuts no bridge between two Si. These reactions missed our thin check against measurements: the lowest energies of reaction were about 1.1 eV (530%) too low, the measured ones lay between our lowest and typical ones, and one of three orders was wrong. In small molecules all four functionals put such tops about 0.2 eV (15%) under CCSD(T)'s, so their agreement doesn't bound the error. A typical value is also unsure by about 0.2 eV (11 to 27%), from the choice of bonds. In films with a metal, a harder search moved values by up to 0.4 eV (about half their size), and a large molecule's typical ones by far more."], "members": [{"member": "Al–O", "note": "By the potential, the molecule splits at another bond first at 4 of 24 random bonds, so it may have easier ways to react. M and X stay bonded. It isn't known whether the film goes back to what it was once the gas is taken away.", "r²SCAN+rVV10": 0.05, "r²SCAN": 0.05, "rev-vdW-DF2": 0.04, "PBE0-D3(BJ)": 0.08}, {"member": "La–O", "note": "Of the 5 bonds studied, the molecule falls apart from a start with the bond already open at 1 and falls apart with no barrier once it's put there at 1. By the potential, the molecule splits at another bond first at 5 of 24 random bonds, so it may have easier ways to react. M and X stay bonded.", "r²SCAN+rVV10": 0.04, "r²SCAN": 0.04, "rev-vdW-DF2": 0.03, "PBE0-D3(BJ)": 0.04}], "agreement": {"margin": 0.1, "all methods": {"on_each_member's_sign": {"agree": 0, "disagree": 0, "too_close_to_tell": 2}, "on_each_pair's_order": {"agree": 0, "disagree": 0, "too_close_to_tell": 1}}, "r²SCAN against r²SCAN+rVV10": {"on_each_member's_sign": {"agree": 0, "disagree": 0, "too_close_to_tell": 2}, "on_each_pair's_order": {"agree": 0, "disagree": 0, "too_close_to_tell": 1}, "mean_difference": 0.0, "mean_absolute_difference_as_percent_of_the_mean_size": null, "mean_absolute_difference_in_changes_between_members_as_percent_of_their_mean_size": null}, "rev-vdW-DF2 against r²SCAN+rVV10": {"on_each_member's_sign": {"agree": 0, "disagree": 0, "too_close_to_tell": 2}, "on_each_pair's_order": {"agree": 0, "disagree": 0, "too_close_to_tell": 1}, "mean_difference": -0.01, "mean_absolute_difference_as_percent_of_the_mean_size": null, "mean_absolute_difference_in_changes_between_members_as_percent_of_their_mean_size": null}, "PBE0-D3(BJ) against r²SCAN+rVV10": {"on_each_member's_sign": {"agree": 0, "disagree": 0, "too_close_to_tell": 2}, "on_each_pair's_order": {"agree": 0, "disagree": 0, "too_close_to_tell": 1}, "mean_difference": 0.015, "mean_absolute_difference_as_percent_of_the_mean_size": null, "mean_absolute_difference_in_changes_between_members_as_percent_of_their_mean_size": null}}}, {"quantity": "the lowest energy of reaction, in eV", "methods_and_checks": ["Plane-wave PAW DFT in VASP 6.6.1, at Γ, in periodic amorphous cells with no surface, which a learned potential quenched or annealed and DFT relaxed. The learned potential PET-MAD searched the bonds, and r²SCAN+rVV10 repeated a few. The other methods are single points at its structures. A molecule H–Y splits across a bond M–X, to give M–Y and X–H. It reacts, with no second one to help it, and energies have no zero-point term. A top is a path's highest saddle, and its barrier counts from the lowest minimum found before it, inside the film. A lowest value is among the few bonds that DFT repeated, and a typical one is a mean over about three near the potential's median. Energies over the free gas include the strain of making room in a cell of fixed volume, which a surface would spare, and which can outweigh the bonds' own energies in a dense film or for a large molecule. At a metal, Y usually ends among several cations, of which M is only one and needn't be the nearest, so a film's different bonds can give much the same products. In a silicate X may have no second Si, so that the reaction there cuts no bridge between two Si. These reactions missed our thin check against measurements: the lowest energies of reaction were about 1.1 eV (530%) too low, the measured ones lay between our lowest and typical ones, and one of three orders was wrong. In small molecules all four functionals put such tops about 0.2 eV (15%) under CCSD(T)'s, so their agreement doesn't bound the error. A typical value is also unsure by about 0.2 eV (11 to 27%), from the choice of bonds. In films with a metal, a harder search moved values by up to 0.4 eV (about half their size), and a large molecule's typical ones by far more."], "members": [{"member": "Al–O", "note": "M and X stay bonded. It isn't known whether the film goes back to what it was once the gas is taken away.", "r²SCAN+rVV10": -1.64, "r²SCAN": -1.41, "rev-vdW-DF2": -1.32, "PBE0-D3(BJ)": -1.66}, {"member": "La–O", "note": "M and X stay bonded.", "r²SCAN+rVV10": -1.8, "r²SCAN": -1.56, "rev-vdW-DF2": -1.5, "PBE0-D3(BJ)": -1.89}], "agreement": {"margin": 0.1, "all methods": {"on_each_member's_sign": {"agree": 2, "disagree": 0}, "on_each_pair's_order": {"agree": 1, "disagree": 0}}, "r²SCAN against r²SCAN+rVV10": {"on_each_member's_sign": {"agree": 2, "disagree": 0}, "on_each_pair's_order": {"agree": 1, "disagree": 0}, "mean_difference": 0.235, "mean_absolute_difference_as_percent_of_the_mean_size": 13.7, "mean_absolute_difference_in_changes_between_members_as_percent_of_their_mean_size": 6.2}, "rev-vdW-DF2 against r²SCAN+rVV10": {"on_each_member's_sign": {"agree": 2, "disagree": 0}, "on_each_pair's_order": {"agree": 1, "disagree": 0}, "mean_difference": 0.31, "mean_absolute_difference_as_percent_of_the_mean_size": 18.0, "mean_absolute_difference_in_changes_between_members_as_percent_of_their_mean_size": 12.5}, "PBE0-D3(BJ) against r²SCAN+rVV10": {"on_each_member's_sign": {"agree": 2, "disagree": 0}, "on_each_pair's_order": {"agree": 1, "disagree": 0}, "mean_difference": -0.055, "mean_absolute_difference_as_percent_of_the_mean_size": 3.2, "mean_absolute_difference_in_changes_between_members_as_percent_of_their_mean_size": 43.7}}}, {"quantity": "a typical top over the free gas, in eV", "methods_and_checks": ["Plane-wave PAW DFT in VASP 6.6.1, at Γ, in periodic amorphous cells with no surface, which a learned potential quenched or annealed and DFT relaxed. The learned potential PET-MAD searched the bonds, and r²SCAN+rVV10 repeated a few. The other methods are single points at its structures. A molecule H–Y splits across a bond M–X, to give M–Y and X–H. It reacts, with no second one to help it, and energies have no zero-point term. A top is a path's highest saddle, and its barrier counts from the lowest minimum found before it, inside the film. A lowest value is among the few bonds that DFT repeated, and a typical one is a mean over about three near the potential's median. Energies over the free gas include the strain of making room in a cell of fixed volume, which a surface would spare, and which can outweigh the bonds' own energies in a dense film or for a large molecule. At a metal, Y usually ends among several cations, of which M is only one and needn't be the nearest, so a film's different bonds can give much the same products. In a silicate X may have no second Si, so that the reaction there cuts no bridge between two Si. These reactions missed our thin check against measurements: the lowest energies of reaction were about 1.1 eV (530%) too low, the measured ones lay between our lowest and typical ones, and one of three orders was wrong. In small molecules all four functionals put such tops about 0.2 eV (15%) under CCSD(T)'s, so their agreement doesn't bound the error. A typical value is also unsure by about 0.2 eV (11 to 27%), from the choice of bonds. In films with a metal, a harder search moved values by up to 0.4 eV (about half their size), and a large molecule's typical ones by far more."], "members": [{"member": "Al–O", "note": "It's over 3 bonds. The potential found a path of this reaction's own at only 9 of 24 random bonds. M and X stay bonded at 1 of them.", "r²SCAN+rVV10": 1.07, "r²SCAN": 1.33, "rev-vdW-DF2": 1.21, "PBE0-D3(BJ)": 1.13}, {"member": "La–O", "note": "It's over 2 bonds. The potential found a path of this reaction's own at only 9 of 24 random bonds. Of the 3 typical bonds studied, the molecule falls apart from a start with the bond already open at 1. M and X stay bonded at 2 of them. A doubt at one of them: The path's own end is only 0.15 eV under its top, so the way on to the products' lowest form may pass higher.", "r²SCAN+rVV10": 0.12, "r²SCAN": 0.39, "rev-vdW-DF2": 0.32, "PBE0-D3(BJ)": 0.2}], "agreement": {"margin": 0.1, "all methods": {"on_each_member's_sign": {"agree": 2, "disagree": 0}, "on_each_pair's_order": {"agree": 1, "disagree": 0}}, "r²SCAN against r²SCAN+rVV10": {"on_each_member's_sign": {"agree": 2, "disagree": 0}, "on_each_pair's_order": {"agree": 1, "disagree": 0}, "mean_difference": 0.265, "mean_absolute_difference_as_percent_of_the_mean_size": 44.5, "mean_absolute_difference_in_changes_between_members_as_percent_of_their_mean_size": 1.1}, "rev-vdW-DF2 against r²SCAN+rVV10": {"on_each_member's_sign": {"agree": 2, "disagree": 0}, "on_each_pair's_order": {"agree": 1, "disagree": 0}, "mean_difference": 0.17, "mean_absolute_difference_as_percent_of_the_mean_size": 28.6, "mean_absolute_difference_in_changes_between_members_as_percent_of_their_mean_size": 6.3}, "PBE0-D3(BJ) against r²SCAN+rVV10": {"on_each_member's_sign": {"agree": 2, "disagree": 0}, "on_each_pair's_order": {"agree": 1, "disagree": 0}, "mean_difference": 0.07, "mean_absolute_difference_as_percent_of_the_mean_size": 11.8, "mean_absolute_difference_in_changes_between_members_as_percent_of_their_mean_size": 2.1}}}, {"quantity": "a typical energy of reaction, in eV", "methods_and_checks": ["Plane-wave PAW DFT in VASP 6.6.1, at Γ, in periodic amorphous cells with no surface, which a learned potential quenched or annealed and DFT relaxed. The learned potential PET-MAD searched the bonds, and r²SCAN+rVV10 repeated a few. The other methods are single points at its structures. A molecule H–Y splits across a bond M–X, to give M–Y and X–H. It reacts, with no second one to help it, and energies have no zero-point term. A top is a path's highest saddle, and its barrier counts from the lowest minimum found before it, inside the film. A lowest value is among the few bonds that DFT repeated, and a typical one is a mean over about three near the potential's median. Energies over the free gas include the strain of making room in a cell of fixed volume, which a surface would spare, and which can outweigh the bonds' own energies in a dense film or for a large molecule. At a metal, Y usually ends among several cations, of which M is only one and needn't be the nearest, so a film's different bonds can give much the same products. In a silicate X may have no second Si, so that the reaction there cuts no bridge between two Si. These reactions missed our thin check against measurements: the lowest energies of reaction were about 1.1 eV (530%) too low, the measured ones lay between our lowest and typical ones, and one of three orders was wrong. In small molecules all four functionals put such tops about 0.2 eV (15%) under CCSD(T)'s, so their agreement doesn't bound the error. A typical value is also unsure by about 0.2 eV (11 to 27%), from the choice of bonds. In films with a metal, a harder search moved values by up to 0.4 eV (about half their size), and a large molecule's typical ones by far more."], "members": [{"member": "Al–O", "note": "It's over 3 bonds. The potential found a path of this reaction's own at only 9 of 24 random bonds. M and X stay bonded at 1 of them.", "r²SCAN+rVV10": 0.31, "r²SCAN": 0.59, "rev-vdW-DF2": 0.43, "PBE0-D3(BJ)": 0.42}, {"member": "La–O", "note": "It's over 3 bonds. The potential found a path of this reaction's own at only 9 of 24 random bonds. M and X stay bonded at 2 of them. A doubt at one of them: With the gas taken from the path's start, the film relaxes to a form 0.37 eV over its first, so energies over the bare film may be too high by as much.", "r²SCAN+rVV10": -0.38, "r²SCAN": -0.12, "rev-vdW-DF2": -0.21, "PBE0-D3(BJ)": -0.3}], "agreement": {"margin": 0.1, "all methods": {"on_each_member's_sign": {"agree": 2, "disagree": 0}, "on_each_pair's_order": {"agree": 1, "disagree": 0}}, "r²SCAN against r²SCAN+rVV10": {"on_each_member's_sign": {"agree": 2, "disagree": 0}, "on_each_pair's_order": {"agree": 1, "disagree": 0}, "mean_difference": 0.27, "mean_absolute_difference_as_percent_of_the_mean_size": 78.3, "mean_absolute_difference_in_changes_between_members_as_percent_of_their_mean_size": 2.9}, "rev-vdW-DF2 against r²SCAN+rVV10": {"on_each_member's_sign": {"agree": 2, "disagree": 0}, "on_each_pair's_order": {"agree": 1, "disagree": 0}, "mean_difference": 0.145, "mean_absolute_difference_as_percent_of_the_mean_size": 42.0, "mean_absolute_difference_in_changes_between_members_as_percent_of_their_mean_size": 7.2}, "PBE0-D3(BJ) against r²SCAN+rVV10": {"on_each_member's_sign": {"agree": 2, "disagree": 0}, "on_each_pair's_order": {"agree": 1, "disagree": 0}, "mean_difference": 0.095, "mean_absolute_difference_as_percent_of_the_mean_size": 27.5, "mean_absolute_difference_in_changes_between_members_as_percent_of_their_mean_size": 4.3}}}]}